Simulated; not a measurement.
{"formula": "Zr2AsTe2", "space_group": "R-3m", "property": "one free layer's structure and bands, and the energy to peel it off the crystal", "method": {"name": "r²SCAN+rVV10", "program": "dft", "known_error": "In our tests its exfoliation energies lay within the wide scatter of measurements for three crystals and 35% under the one measurement for a fourth, and of gapless layers only graphene has been compared, whose work function it put 0.3 eV too low."}, "notes": ["The layer's values leave out spin–orbit coupling.", "The shortest contact between the crystal's layers is Te–Te.", "The layer was relaxed with about 14 Å of vacuum between its images, keeping its symmetry, and wasn't tested for distortions or unstable vibrations. Its cell is converged to about 0.3% by its stress, with any steps made between relaxations in fixed cells.", "The space group and the ground state are the bulk crystal's, as are the sizes of the errors in the later notes, though their warnings about the method hold for the layer too."], "values": {"exfoliation_energy_meV_per_Å2": 23.5, "exfoliation_energy_meV_per_atom": 62, "layer_band_gap_eV": 0.0, "layer_states_at_fermi_level_per_eV_per_atom": 0.32, "layer_work_function_eV": 5.05, "layer_magnetic_order": "none", "layer_thickness_between_outermost_nuclei_Å": 6.72, "layer_strain_when_freed_percent": 0.0, "layer_spacing_in_the_crystal_Å": 9.93, "shortest_contact_between_layers_Å": 3.93}, "structure": {"free_layer": {"layer_group_in_its_standard_setting": "p-3m1", "cell": {"a": 3.901, "b": 3.901, "gamma": 120.0}, "columns": ["element", "x", "y", "height_Å"], "atoms": [["Zr", 0.6667, 0.3333, -1.523], ["Zr", 0.3333, 0.6667, 1.523], ["As", 0.0, 0.0, 0.0], ["Te", 0.3333, 0.6667, -3.358], ["Te", 0.6667, 0.3333, 3.358]], "relaxed_in": "r²SCAN+rVV10"}, "bulk_crystal": {"cell": {"a": 3.901, "c": 29.793}, "sites": [["Zr", "6c", 0, 0, 0.3845], ["As", "3a", 0, 0, 0], ["Te", "6c", 0, 0, 0.2207]], "relaxed_in": "r²SCAN+rVV10", "starting_structure": "a calculated one from the Alexandria database"}}, "ground_state": {"method": "r²SCAN+rVV10", "program": "dft", "energy_above_hull_meV_per_atom": 0, "magnetic_order": "none"}, "run_times": {"this_property": ["r²SCAN+rVV10 single point, 8 runs (5 atoms): from 5 s (196 k-points, cell with vacuum) to 42 s (1,372 k-points) on 4 vCPUs (AMD EPYC), summing to 2.5 min.", "r²SCAN+rVV10 single point (5 atoms, 1,372 k-points): 20 s on 16 vCPUs (AMD EPYC).", "r²SCAN+rVV10 relaxation in a fixed cell (5 atoms, 196 k-points, cell with vacuum, 4 steps): 7 s on 16 vCPUs (AMD EPYC).", "r²SCAN+rVV10 single point with band energies (5 atoms, 196 k-points, bands at 115 k-points, cell with vacuum): 9 s on 16 vCPUs (AMD EPYC).", "Together these used 19 vCPU-minutes."]}}